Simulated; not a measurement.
{"formula": "Ir5Ga3", "space_group": "Cmmm", "property": "Mössbauer parameters", "of": {"nucleus": "193Ir"}, "method": {"name": "r²SCAN", "program": "dft", "known_error": "These runs use's own PAW data, which differ from the ground state's."}, "notes": ["Spin–orbit coupling is left out, which can move the gradients at and beside Ir. In our tests it moved some heavy elements' by next to nothing, and Bi's in Bi₂Se₃ by over half."], "structure": {"cell": {"a": 6.954, "b": 8.157, "c": 3.978}, "sites": [["Ir", "2a", 0, 0, 0], ["Ir", "4e", 0.25, 0.25, 0], ["Ir", "4h", 0.2791, 0, 0.5], ["Ga", "2b", 0.5, 0, 0], ["Ga", "4j", 0, 0.2236, 0.5]], "relaxed_in": "r²SCAN", "starting_structure": "a calculated one from the Alexandria database"}, "values": {"sites": {"Ir1": {"isomer_shift_mm_per_s": -0.62, "quadrupole_splitting_mm_per_s": 1.31, "Vzz_1e21_V_per_m2": 8.22, "asymmetry": 0.43, "Vzz_axis": "along c"}, "Ir2": {"isomer_shift_mm_per_s": -0.69, "quadrupole_splitting_mm_per_s": 2.92, "Vzz_1e21_V_per_m2": 18.1, "asymmetry": 0.52, "Vzz_axis": "at 51° to its shortest bond (to Ga)"}, "Ir3": {"isomer_shift_mm_per_s": -0.85, "quadrupole_splitting_mm_per_s": -2.39, "Vzz_1e21_V_per_m2": -14.5, "asymmetry": 0.65, "Vzz_axis": "along c"}}, "mean_isomer_shift_mm_per_s": -0.74}, "ground_state": {"method": "r²SCAN", "program": "dft", "energy_above_hull_meV_per_atom": 92, "magnetic_order": "none"}, "notes_on_the_results": {"notes": ["The parameters are for atoms at rest. Velocities are for the γ ray of 73 keV. The splitting has the sign of eQVzz, for the ground level's tabulated quadrupole moment Q of +751 mb (Stone, IAEA, INDC(NDS)-0833, 2021). A site's number counts its element's sites in the structure's order.", "By Löwdin's projections in the DFT code, Ir1's d orbitals hold 7.94 electrons, and dxy + dx²−y² − (dxz + dyz)/2 − dz² is −0.05, with z along the axis of Vzz; Ir2's d orbitals hold 8.05 electrons, and dxy + dx²−y² − (dxz + dyz)/2 − dz² is −0.07, with z along the axis of Vzz; Ir3's d orbitals hold 8.04 electrons, and dxy + dx²−y² − (dxz + dyz)/2 − dz² is −0.01, with z along the axis of Vzz. These counts move charge from anions to cations, so they compare only between sites with like neighbours, and to about 0.03 electron. A positive imbalance makes Vzz more positive, but uneven p orbitals, which aren't counted, often outweigh it.", "The isomer shift is against Ir metal, from the density at the nucleus by a straight line that is fitted to the measured shifts of 7 sites. So few sites make the known error itself unsure, and five of them are complex ions, which we calculated in salts of our own choice."]}, "run_times": {"this_property": ["r²SCAN single point with electric field gradients (8 atoms, 3,456 k-points): 2.5 min on 4 vCPUs (Intel Xeon).", "r²SCAN single point with electric field gradients on a coarser k-mesh as a check (8 atoms, 1,600 k-points): 28 s on 4 vCPUs (Intel Xeon).", "r²SCAN single point (8 atoms, 792 k-points): 39 s on 4 vCPUs (Intel Xeon).", "Together these used 14 vCPU-minutes."]}}